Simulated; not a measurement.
{"formula": "Ag2Zn4Al3", "space_group": "C2/m", "property": "plasma frequency and Fermi velocity", "method": {"name": "r²SCAN", "program": "The DFT code and BoltzTraP2 26.3.1", "known_error": "In our tests on 28 metals, its plasma frequencies missed the measured ones by 13% in the median and were mostly too high, most of all in the magnets Fe and FeSn, at 1.7 and 2.6 times the measured."}, "notes": ["The sums over the Fermi surface are at 300 K, without spin–orbit coupling. The plasma frequency is Drude's, unscreened. All electrons are taken to have one mean free path λ, which isn't calculated. Correlations that make electrons heavier are left out."], "caution": "Some of these results are doubtful; see the notes after them.", "structure": {"cell": {"a": 14.586, "b": 2.924, "c": 6.696, "beta": 97.51}, "sites": [["Ag", "4i", 0.3331, 0, 0.9474], ["Zn", "4i", 0.28, 0, 0.3425], ["Zn", "4i", 0.45, 0, 0.3047], ["Al", "2a", 0, 0, 0], ["Al", "4i", 0.1044, 0, 0.3845]], "relaxed_in": "r²SCAN", "starting_structure": "a calculated one from the Alexandria database"}, "values": {"plasma_frequency_eV": 6.61, "rms_fermi_velocity_1e5_m_per_s": 9.71, "resistivity_times_mean_free_path_1e-16_ohm_m2": 11.7, "lowest_plasma_frequency_eV": 6.09, "highest_plasma_frequency_eV": 7.3, "resistivity_times_mean_free_path_along_best_axis_1e-16_ohm_m2": 10.0, "resistivity_times_mean_free_path_along_worst_axis_1e-16_ohm_m2": 13.3}, "ground_state": {"method": "r²SCAN", "program": "dft", "energy_above_hull_meV_per_atom": 59, "magnetic_order": "none"}, "notes_on_the_results": {"notes": ["The plasma frequency is 7.30 eV along b, 6.36 at 7° from c and 6.09 at 7° from the normal to the bc plane, with a root mean square of 6.61. On their own k-mesh, these sums have 0.28 states per eV and atom at the Fermi level.", "The resistivity times λ is 10.0 × 10⁻¹⁶ Ω m² along b, 12.4 at 2° from the normal to the bc plane and 13.3 at 2° from c, with a harmonic mean of 11.7.", "A check of the slopes at some points suggests that the interpolation makes the plasma frequency about 3% too low."]}, "run_times": {"this_property": ["r²SCAN single point with band energies, 14 runs (9 atoms, 360 k-points): from 8 s (bands at 157 k-points) to 25 s (bands at 1,564 k-points) on 16 vCPUs (AMD EPYC), summing to 3.9 min.", "BoltzTraP2, band interpolation and Boltzmann transport, 4 runs (9 atoms, 5 bands): from 12 s (157 irreducible k-points) to 73 s (3,128 irreducible k-points) on 4 vCPUs (AMD EPYC), summing to 2.0 min.", "BoltzTraP2, band interpolation and Boltzmann transport (9 atoms, 5 bands, 9,042 irreducible k-points): 4.4 min on 32 vCPUs (AMD EPYC).", "Together these used 3.5 vCPU-hours."]}}